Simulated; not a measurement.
{"formula": "Sr6Te5", "space_group": "C2/m", "property": "refractive index and optical absorption", "method": {"name": "r²SCAN+rVV10 by independent particles, moved to HSE06's gap, without excitons, local fields, phonons or spin–orbit coupling", "program": "dft", "known_error": "In our tests on 54 crystals with direct gaps over 1.2 eV, it missed the refractive index measured below the gap by 3% on average, while Abbe numbers were about a quarter too high, and absorption near the edge was often only half the measured."}, "notes": ["If p, d or f levels of Te form a band edge, spin–orbit coupling mixes them, which can brighten a weak or forbidden transition, though not one that parity forbids, and can shrink the spread between polarisations.", "Coordinates of k are in the reciprocal axes of the conventional cell."], "caution": "Some of these results are doubtful; see the notes after them.", "structure": {"cell": {"a": 8.105, "b": 14.033, "c": 8.106, "beta": 109.52}, "sites": [["Sr", "4i", 0.2561, 0, 0.7475], ["Sr", "8j", 0.2448, 0.337, 0.7457], ["Te", "2a", 0, 0, 0], ["Te", "4g", 0, 0.3309, 0], ["Te", "4h", 0, 0.1663, 0.5]], "relaxed_in": "r²SCAN+rVV10", "starting_structure": "a calculated one from the Alexandria database"}, "values": {"refractive_index_at_long_wavelengths": 2.71, "electronic_permittivity": 7.35, "refractive_index_at_589_nm": 2.19, "refractive_index_at_589_nm_by_polarisation": {"along b": 1.95, "at 31° from c": 2.16, "at 12° from a": 2.45}, "birefringence_at_long_wavelengths": 0.017, "birefringence_at_589_nm": 0.493, "abbe_number": null, "onset_of_direct_absorption_at_1_per_μm_eV": 0.82, "onset_above_band_gap_eV": 0.21, "onset_of_direct_absorption_at_10_per_μm_eV": 1.4, "direct_absorption_at_589_nm_per_μm": 13, "efficiency_of_an_ideal_solar_cell_0.5_μm_thick_by_direct_absorption_percent": 16.9}, "ground_state": {"method": "r²SCAN+rVV10", "program": "dft", "energy_above_hull_meV_per_atom": 55, "magnetic_order": "none"}, "notes_on_the_results": {"notes": ["Every transition is moved up by 0.25 eV, which makes the least direct gap 0.68 eV, as in HSE06. The band gap in HSE06 is 0.60 eV, and without phonons nothing is absorbed between the two.", "The transition across r²SCAN+rVV10's least direct gap, at the zone-boundary point k = (0, 1, 0), is forbidden or nearly so: its Kane energy 2|p|²/m is under 0.01 eV. The first transition at that point whose mean Kane energy is 1 eV or more lies 2.53 eV higher.", "Some polarisation reaches 1 per μm at 0.79 eV, and at 0.92 eV all of them do, a spread of 0.13 eV. The first polarisation lies along b and the last at 50° from c, 90° apart.", "Up to 8 eV, the mean ε₂, smoothed by 0.1 eV, has peaks of 5.5 at 1.5 eV and 7.5 at 6.0 eV.", "Light of 589 nm lies above the direct gap, so the index there is the real part of a complex one, which we haven't tested and which can change fast with the wavelength. The mean index rises by 0.2419 from 656 to 486 nm, for an Abbe number of 4.9, which doesn't count, since the crystal absorbs at or near those wavelengths.", "Sunlight (AM1.5G) offers 62.1 mA/cm² above the band gap of 0.60 eV, of which a film 500 nm thick on a mirror, with no reflection at its front, absorbs 55.2 by direct transitions. With only the radiative loss of a perfect absorber with that gap, a film's efficiency would be 16.9%.", "The onsets share the error of HSE06's gap. In our tests on 27 semiconductors to which it gave under 1 eV, HSE06 missed the measured gap by 0.2 eV on average.", "The remaining notes are on the crystal's structure and ground state.", "In r²SCAN+rVV10, a gap as narrow as this crystal's is often half the real one, or less."]}, "run_times": {"this_property": ["HSE06 single point with band energies (11 atoms, 36 k-points, bands at 5 k-points): 18 s on 32 vCPUs (AMD EPYC).", "r²SCAN+rVV10 single point with independent-particle optics (11 atoms, 84 k-points, 173 bands, k·p interpolation between the k-points): 51 s on 16 vCPUs (AMD EPYC).", "r²SCAN+rVV10 single point with independent-particle optics (11 atoms, 84 k-points, 1 k-point for the optics, 46 empty bands): 24 s on 16 vCPUs (AMD EPYC).", "Together these used 30 vCPU-minutes."]}}